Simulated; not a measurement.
{"formula": "ScFeBC", "space_group": "P4/nmm", "property": "optical response and colour of a metal", "method": {"name": "r²SCAN", "program": "dft", "known_error": "In our tests on 21 metals, its reflectance near 633 nm missed the measured one by 4 percentage points in the median, but by 19 to 28 in copper, TiN and AuAl₂, and in an earlier test by 38 in VN."}, "notes": ["The spectrum is that of independent particles, without local fields or spin–orbit coupling. The free electrons' damping isn't calculated, but taken as 0.1 eV. The transitions between bands are smeared by 0.1 eV, and their lifetimes, which would smooth peaks and dips, are left out.", "A reflectance is a flat surface's at normal incidence, and the colour is that of its mirror reflection in daylight. They and ε are means over polarisations. The film is free-standing and has that mean ε, and the sunlight is AM1.5G. The sphere is far smaller than the wavelength, and a value for a range is a mean over photon energy.", "These are the figures of the magnetic order that is given, and can change much with that order. The plasma energy and colour can be far off if the moments are false.", "The lowest plasmon is taken as the first energy at which ε₁ rises through zero with an ε₂ under 2, or under 5 if that zero is sharp. The strongest peak of energy loss can lie far higher. Over 8 eV ε₁ often grazes zero, so the plasmon can be many eV wide, and another zero could have counted. Its energy hasn't been tested against measurement.", "The remaining notes are on the crystal's structure and ground state.", "r²SCAN puts the magnetic metals Cr, Fe and Co too low in energy beside many of their compounds, so one that has been made can seem unstable, most of all where that element is among its competing phases.", "r²SCAN can give a metal moments that are too large, or that the real one lacks, and can choose the wrong order."], "structure": {"origin_choice": 2, "cell": {"a": 3.344, "c": 7.8}, "sites": [["Sc", "2c", 0.25, 0.25, 0.3498], ["Fe", "2a", 0.75, 0.25, 0], ["B", "2c", 0.25, 0.25, 0.8221], ["C", "2c", 0.25, 0.25, 0.6347]], "relaxed_in": "r²SCAN", "starting_structure": "a calculated one from the Alexandria database"}, "values": {"unscreened_plasma_energy_of_free_electrons_eV": 3.73, "least_unscreened_plasma_energy_over_polarisations_eV": 3.55, "polarisation_of_plasmon_and_onset": "none, as they are those of the mean ε", "lowest_plasmon_eV": 13.22, "interband_onset_eV": null, "reflectance_percent": {"450 nm": 46, "550 nm": 46, "633 nm": 46, "650 nm": 47}, "permittivity_at_633_nm": {"ε1": 3.2, "ε2": 17}, "interband_ε2": {"0.5 eV": 51, "0.75 eV": 28, "1 eV": 22, "1.25 eV": 19, "1.5 eV": 16, "2 eV": 16, "3 eV": 12, "5 eV": 6.8}, "colour_CIELAB": {"L*": 74, "a*": 1, "b*": 0, "C*": 1}, "sunlight_absorbed_by_an_opaque_piece_percent": 48, "daylight_through_a_10_nm_film_percent": 29, "width_of_hyperbolic_range_eV": 0.0, "absorption_of_a_small_sphere_in_water_um2_per_um3": {"400 to 700 nm": 16, "700 to 1350 nm": 7.6}, "mean_interband_ε2_from_800_to_2500_nm": 25}, "ground_state": {"method": "r²SCAN", "program": "dft", "energy_above_hull_meV_per_atom": 77, "magnetic_order": "ferromagnetic"}, "notes_on_the_results": {"notes": ["The free electrons' plasma energy is 3.73 eV (3.8 across c and 3.5 along c). The mean ε₁ first rises through zero at 1.33 eV, but with an ε₂ of 18 that is too damped to count as a plasmon. The lowest zero that is sharp, or has little loss, is the plasmon at 13.22 eV.", "The mean ε₂ of the transitions between bands is already over 1 at 0.3 eV, the lowest energy that is looked at, so no onset is given. A clear window, in which it stays under 1 just above the plasmon, is looked for only where the plasmon lies under 5 eV.", "At 633 nm, by axis, ε is 3.2 + 13i across c and 3.2 + 24i along c. Depending on the polarisation, it reflects 42% across c and 55% along c, a contrast of 13 points.", "The absorption of a small sphere of it in water has no strong, clear peak between 0.5 and 5 eV, but rises to 60 μm² per μm³ by 5 eV. The sphere's plasmon needs ε₁ near −3.5 and a small ε₂.", "From 2.41 eV to 5.16 eV, ε₁ is negative for one polarisation and positive for another, and that is the widest of several such stretches. But to count as hyperbolic it has to be larger in size than ε₂ in both, and no such range is 0.05 eV wide. Within that stretch it comes nearest at 2.92 eV, where ε is 2.4 + 11i across c and −4.9 + 16i along c."]}, "run_times": {"this_property": ["r²SCAN single point with independent-particle optics (8 atoms, 968 k-points, 484-point k-mesh for the optics, 88 bands, k·p interpolation between the k-points, spin-polarised): 78 s on 4 vCPUs (Intel Xeon)."]}}